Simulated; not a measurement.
{"formula": "Ta3WIr4", "space_group": "Pmmm", "property": "optical response and colour of a metal", "method": {"name": "r²SCAN", "program": "dft", "known_error": "In our tests on 21 metals, its reflectance near 633 nm missed the measured one by 4 percentage points in the median, but by 19 to 28 in copper, TiN and AuAl₂, and in an earlier test by 38 in VN."}, "notes": ["The spectrum is that of independent particles, without local fields or spin–orbit coupling. The free electrons' damping isn't calculated, but taken as 0.1 eV. The transitions between bands are smeared by 0.1 eV, and their lifetimes, which would smooth peaks and dips, are left out.", "A reflectance is a flat surface's at normal incidence, and the colour is that of its mirror reflection in daylight. They and ε are means over polarisations. The film is free-standing and has that mean ε, and the sunlight is AM1.5G. The sphere is far smaller than the wavelength, and a value for a range is a mean over photon energy. The dip is the lowest clear local minimum from 390 to 750 nm, and its place is only rough.", "The lowest plasmon is taken as the first energy at which ε₁ rises through zero with an ε₂ under 2, or under 5 if that zero is sharp. The strongest peak of energy loss can lie far higher. Over 8 eV ε₁ often grazes zero, so the plasmon can be many eV wide, and another zero could have counted. Its energy hasn't been tested against measurement."], "structure": {"cell": {"a": 3.874, "b": 4.003, "c": 8.051}, "sites": [["Ta", "1a", 0, 0, 0], ["Ta", "2r", 0, 0.5, 0.2622], ["W", "1c", 0, 0, 0.5], ["Ir", "1f", 0.5, 0.5, 0], ["Ir", "1h", 0.5, 0.5, 0.5], ["Ir", "2s", 0.5, 0, 0.2527]], "relaxed_in": "r²SCAN", "starting_structure": "a calculated one from the Alexandria database"}, "values": {"unscreened_plasma_energy_of_free_electrons_eV": 6.14, "least_unscreened_plasma_energy_over_polarisations_eV": 5.51, "polarisation_of_plasmon_and_onset": "along a", "lowest_plasmon_eV": 13.91, "interband_onset_eV": null, "reflectance_percent": {"450 nm": 56, "550 nm": 49, "633 nm": 45, "650 nm": 44}, "permittivity_at_633_nm": {"ε1": 10, "ε2": 16}, "dip_in_reflectance": {"wavelength_nm": 720, "reflectance_percent": 43}, "interband_ε2": {"0.5 eV": 62, "0.75 eV": 42, "1 eV": 30, "1.25 eV": 16, "1.5 eV": 13, "2 eV": 16, "3 eV": 25, "5 eV": 14}, "colour_CIELAB": {"L*": 76, "a*": -1, "b*": -7, "C*": 7}, "sunlight_absorbed_by_an_opaque_piece_percent": 40, "daylight_through_a_10_nm_film_percent": 20, "width_of_hyperbolic_range_eV": 0.0, "absorption_of_a_small_sphere_in_water_um2_per_um3": {"400 to 700 nm": 8.6, "700 to 1350 nm": 7.0}, "mean_interband_ε2_from_800_to_2500_nm": 30}, "ground_state": {"method": "r²SCAN", "program": "dft", "energy_above_hull_meV_per_atom": 19, "magnetic_order": "none"}, "notes_on_the_results": {"notes": ["The free electrons' plasma energy is 6.14 eV (7.0 along a, 5.9 along b and 5.5 along c). The plasmon is given for light polarised along a, where the crystal conducts best. That polarisation's ε₁ first rises through zero at 1.56 eV, but with an ε₂ of 9.8 that is too damped to count as a plasmon. The lowest zero that is sharp, or has little loss, is the plasmon at 13.91 eV.", "Up to 8 eV, the mean ε₂ of the transitions between bands has a local peak of 29 at 2.6 eV. For light polarised along a, the ε₂ of the transitions between bands is already over 1 at 0.3 eV, the lowest energy that is looked at, so no onset is given. A clear window, in which it stays under 1 just above the plasmon, is looked for only where the plasmon lies under 5 eV.", "At 633 nm, depending on the polarisation, it reflects 40% along a, 48% along b and 46% along c, a contrast of 7 points by the unrounded values.", "Between 0.5 and 5 eV, a small sphere of it in water absorbs with its most prominent peak at 1.51 eV, where its cross-section for each volume is 12 μm² per μm³ and ε is −1.6 + 9.6i for the polarisation that absorbs most. By 5 eV that cross-section has risen further, to 40. The sphere's plasmon needs ε₁ near −3.5 and a small ε₂.", "From 2.81 eV to 5.23 eV, ε₁ is negative for one polarisation and positive for another. But to count as hyperbolic it has to be larger in size than ε₂ in both, and no such range is 0.05 eV wide. Within that stretch it comes nearest at 4.16 eV, where ε is 4.1 + 17i along a, −4.7 + 18i along b and −4.0 + 17i along c."]}, "run_times": {"this_property": ["r²SCAN single point with independent-particle optics (8 atoms, 486 k-points, 142 bands, k·p interpolation between the k-points): 3.0 min on 4 vCPUs (AMD EPYC)."]}}